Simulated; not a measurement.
{"formula": "LaB3O6", "space_group": "C2/c", "property": "point defect", "of": {"defect": "Fe on La's site"}, "method": {"name": "r²SCAN supercell at one k-point, searched from several starting structures in PBEsol, corrected for its size, and set against HSE06's band edges", "program": "VASP 6.6.1, with our DFT code for the band edges and the permittivity, and pydefect 0.10.1 for the correction", "known_error": "Twenty-nine levels of Ti to Cu, nearly all in tetrahedral semiconductors, were 0.2 eV from measured ones on average, but both in gaps of over 3.5 eV were 0.8 too high; formation energies were 0.5 eV off for Schottky and Frenkel pairs, nearly all in halides, and a like calculation of neutral oxygen vacancies was 0.8 eV off."}, "notes": ["Charges from +1 to −3 were calculated, in a supercell of 80 atoms whose images lie 9.9 Å apart. There, at one mean-value k-point, away from Γ, VASP relaxed 28 defect structures with PBEsol, and then, with r²SCAN, the best at each charge that the defect held. A relaxation stops, often at its first step in the second functional, once it is predicted to gain under 4 meV more in the first or 8 meV in the second, and that gain is counted. One that runs out of steps may have up to 50 meV left. The size correction (after Kumagai and Oba) uses a static permittivity of 8.1 to 9.5 by axis.", "Only the nearest neighbours are listed, so longer bonds may be left out.", "The remaining notes are on the crystal's structure and ground state.", "The gap in r²SCAN is typically 20 to 30% too narrow, by our tests."], "caution": "Some of these results are doubtful; see the notes after them.", "structure": {"cell": {"a": 9.943, "b": 8.177, "c": 6.515, "beta": 127.09}, "sites": [["La", "4e", 0, 0.1994, 0.25], ["B", "4e", 0, 0.7784, 0.25], ["B", "8f", 0.2264, 0.4304, 0.08], ["O", "8f", 0.1029, 0.3123, 0.9893], ["O", "8f", 0.1062, 0.1142, 0.7163], ["O", "8f", 0.2012, 0.4162, 0.4957]], "relaxed_in": "r²SCAN", "starting_structure": "a measured one from the Crystallography Open Database"}, "values": {"stable_charges": null, "transition_levels": null, "formation_energy_with_fermi_level_at_valence_band_top_eV": null, "formation_energy_with_fermi_level_in_mid_gap_eV": null}, "ground_state": {"method": "r²SCAN", "program": "our DFT code", "energy_above_hull_meV_per_atom": 7, "magnetic_order": "none"}, "notes_on_the_results": {"notes": ["The band edges are HSE06's, by our DFT code, 7.4 eV apart. Aligned by the mean electrostatic potential, HSE06's valence-band top lies 0.85 eV below r²SCAN's, and its conduction-band bottom 1.03 eV above r²SCAN's, whose gap is 5.52 eV with the supercell's settings. Unless it is said below, a deep level stays put while those edges move, so its depth changes by that edge's shift.", "The defect's levels aren't settled, since at a charge of −2 and −3 a run didn't finish or didn't settle.", "The study goes on without counting those runs of the defect, so none of the numbers below is settled. That leaves no calculated state at a charge of −3, though one there may be stable. It may lie far lower, so any formation energy below may be far too high, and any charge beyond those that were calculated is a guess. As the Fermi level rises through the gap, the defect's charge goes from 0 to −1, then −2. (0/−1) lies 2.68 eV above the valence-band top and 4.72 eV below the conduction-band bottom. (−1/−2) lies 5.81 eV above the valence-band top and 1.58 eV below the conduction-band bottom.", "At a charge of −1, with four unpaired electrons and 95% of the atoms' spin on one Fe, it has 6 O at 1.98 to 2.76 Å, where La had 10 O at 2.42 to 2.83 Å (of which 4 O are now 2.98 to 3.58 Å away), and lies 0.7 Å off the site. At a charge of −2, with three unpaired electrons and 93% of the atoms' spin on one Fe, it has 3 O at 1.90 to 2.05 Å and 1 B at 2.30 Å, where La had 10 O at 2.42 to 2.83 Å (of which 7 O are now 2.88 to 4.25 Å away), and lies 1.4 Å off the site. At a charge of 0, with five unpaired electrons and 86% of the atoms' spin on one Fe, it has 5 O at 1.92 to 2.39 Å, where La had 10 O at 2.42 to 2.83 Å (of which 5 O are now 2.98 to 3.67 Å away), and lies 0.8 Å off the site.", "Formation energy, not settled: 2.03 eV with the Fermi level in mid-gap (3.05 eV at the valence-band top and −3.24 eV at the conduction-band bottom), under the conditions of growth that favour the defect most, with chemical potentials, counted from the elements at 0 K, of −0.65 eV for Fe and −6.58 eV for La, in equilibrium with solid LaBO₃ from the Materials Project, solid La₄B₁₄O₂₇ from the Materials Project and solid Fe₂O₃ from the Materials Project. Where the energy is below zero, the defect would form until it had moved the Fermi level. These energies put the crystal 7 meV per atom above its competing phases of other formulas, which is within the functional's error, so it is taken as level with them, which narrows the chemical potentials' range or fixes them.", "At a charge of 0 the defect can capture an electron from the conduction-band bottom, which frees 4.72 eV. Its luminescence isn't settled, since its levels aren't, so these numbers are only for information. The atoms then move, by 3.2 amu^½ Å in mass-weighted distance, and give 1.00 eV to phonons, so the emission peaks at 3.72 eV. Of that relaxation, 0.42 eV is the correction for the cell's size, mostly for the ions' polarisation beyond it. The motion and its forces are only those within the cell. By the forces that set off that motion, the phonons' mean energy is 98 meV, and so the Huang–Rhys factor is 10. That makes the band 0.74 eV wide at half its height in the cold, and 0.75 eV at 300 K. The two states' parabolas cross 3.5 eV up, which is the classical barrier to capture without light. Any error in HSE06's gap passes into these energies.", "At a charge of +1, 0, −2 and −3 at least one starting structure didn't settle, or rearranged the whole cell, and is left out. Where Fe has a partly filled d or f shell, its levels are less sure, since r²SCAN misplaces such a shell. Much of the conduction-band bottom lies on La, whose 4f levels r²SCAN misplaces, so the defect's levels are less sure than usual.", "Another form of this crystal is 5 meV per atom lower, so this one may be unstable to a distortion that this supercell can't hold."]}, "run_times": {"this_property": ["Our DFT code, r²SCAN single point (20 atoms, 48 k-points): 12 s on 4 vCPUs (AMD EPYC).", "Our DFT code, HSE06 single point with band energies (20 atoms, 3×3×3 k-mesh, bands at 2 k-points): 50 s on 16 vCPUs (AMD EPYC).", "Our DFT code, r²SCAN single point with band energies (20 atoms, 100 k-points, bands at 4 k-points): 13 s on 4 vCPUs (AMD EPYC).", "Our DFT code, r²SCAN DFPT Γ-point phonons, permittivity and Born charges with their ground state (20 atoms, 48 k-points, further k-points of its own for the field's response): 25 s on 16 vCPUs (AMD EPYC).", "pydefect, finite-size charge corrections, 19 runs: 2 to 4 s each on 4 vCPUs, summing to 50 s.", "Its runs, timed or not, include those on the perfect crystal, and any on an element, but not those behind its hull of competing phases."]}}